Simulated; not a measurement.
{"formula": "Cu2Cr3TiS8", "space_group": "R-3m", "property": "relaxed structure and formation energy", "method": {"name": "r²SCAN", "program": "dft", "known_error": "On magnetic metals in our tests, it missed measured formation enthalpies by 0.08 eV per atom and volumes by 2% on average. Its competing phases and elements may have used any of our builds. Put on one zero, their energies agreed within 0.13 meV per atom in nine of ten, but about one magnetic run in fifty ended in another state."}, "notes": ["A learned potential took the relaxation's first steps, and DFT finished it. No distortion of lower symmetry was looked for, except any that an order of spins or orbitals brings, so the crystal may be unstable against one.", "The hull is built from a list of measured and predicted phases of these elements, in the same method. Most of those were relaxed by a learned potential and then loosely by DFT, which in a few left the potential's cell as it was.", "In our tests the cohesive energies of 22 transition metals missed by 0.4 eV per atom on average, and a compound carries its elements' errors in proportion.", "The states at the Fermi level are averaged over about 0.1 eV.", "A label such as S1 counts that element's sites, in the structure's order.", "The formation energy is relative to fcc Cu, antiferromagnetic bcc Cr, ω-Ti (lower in r²SCAN than its usual form) and orthorhombic S₈.", "Our list of phases has no other structure of this formula, so none was compared.", "Without a U, r²SCAN can turn an insulating sulfide or selenide with moments into a metal, as r²SCAN did GaV₄S₈ in our tests, though most such metals had no gap in HSE06 either.", "r²SCAN can give a metal moments that are too large, or that the real one lacks, and can choose the wrong order."], "values": {"formation_energy_eV_per_atom": -1.019, "energy_above_hull_meV_per_atom": 2, "cohesive_energy_eV_per_atom": 4.35, "band_gap_eV": 0.0, "states_at_fermi_level_per_eV_per_atom": 0.36, "unenhanced_sommerfeld_coefficient_mJ_per_K2_per_mol_of_atoms": 0.86, "density_g_per_cm3": 4.04, "volume_Å3_per_atom": 17.26, "magnetic_order": "ferromagnetic", "kind_of_order_is_decided_in_this_method": true, "net_moment_μB_per_formula_unit": 8.16, "dimensions_of_bonding": 3, "is_polar": false, "nearest_neighbours_Å": {"Cu–S": 2.25, "Cr–S": 2.4, "Ti–S": 2.43}, "neighbours": {"Cu": "4 S (1 at 2.25 and 3 at 2.26 Å) [CuS₄ tetrahedron]", "Cr": "6 S (2 at 2.40 and 4 at 2.41 Å) [CrS₆ octahedron, angles 85 to 95°]", "Ti": "6 S at 2.43 Å [TiS₆ octahedron]", "S1": "1 Cu at 2.25 Å and 3 Cr at 2.40 Å", "S2": "1 Cu at 2.26 Å, 2 Cr at 2.41 Å and 1 Ti at 2.43 Å"}, "shortest_distances_of_other_pairs_Å": {"Cr–Ti": 3.47, "Cr–Cr": 3.53}, "lowest_mixture_of_other_formulas": [{"formula": "CuCr2S4", "space_group": "Fd-3m", "share_of_atoms": 0.5, "formation_energy_eV_per_atom": -0.89, "structure_is_from": "the Materials Project"}, {"formula": "CuCrTiS4", "space_group": "Ima2", "share_of_atoms": 0.5, "formation_energy_eV_per_atom": -1.151, "structure_is_from": "the Materials Project"}], "energy_above_that_mixture_meV_per_atom": 2}, "structure": {"cell": {"a": 7.054, "c": 16.823}, "sites": [["Cu", "6c", 0, 0, 0.3755], ["Cr", "9d", 0.5, 0, 0.5], ["Ti", "3a", 0, 0, 0], ["S", "6c", 0, 0, 0.2418], ["S", "18h", 0.159, 0.841, 0.0864]], "relaxed_in": "r²SCAN", "before_relaxation": {"source": "a calculated one, made by putting other elements into a structure from the Materials Project or the Crystallography Open Database and relaxing it with the learned potential PET-OMat", "space_group": "R-3m", "cell": {"a": 7.064, "c": 16.746}, "sites": [["Cu", "6c", 0, 0, 0.3762], ["Cr", "9d", 0.5, 0, 0.5], ["Ti", "3a", 0, 0, 0], ["S", "6c", 0, 0, 0.2415], ["S", "18h", 0.1589, 0.8411, 0.0874]]}}, "notes_on_the_results": {"notes": ["Through its 4 S, Cu shares corners with 9 Cr and 3 Ti. Through its 6 S, Cr shares edges with 4 Cr and 2 Ti, and corners with 6 Cu. Through its 6 S, Ti shares edges with 6 Cr, and corners with 6 Cu.", "The relaxed crystal is itself among the listed phases, one built by analogy with a form of Cu₂Cr₃TiSe₈."]}, "run_times": {"relaxation_and_ground_state": ["r²SCAN single point, 2 runs (14 atoms): 10 s (50 k-points, spin-polarised) and 10 s (6×6×6 k-mesh, light settings) on 4 vCPUs (AMD EPYC).", "r²SCAN single point, 13 runs (spin-polarised): from 9 s (14 atoms, 6×6×6 k-mesh, light settings) to 2.5 min (56 atoms, 128 k-points) on 16 vCPUs (AMD EPYC), summing to 7.2 min.", "r²SCAN relaxation, 2 runs (spin-polarised): 18 s (14 atoms, 243 k-points, 6 steps) and 2.1 min (56 atoms, 48 k-points, 5 steps) on 16 vCPUs (AMD EPYC).", "r²SCAN single point with band energies (14 atoms, 8×8×8 k-mesh, bands at 111 k-points, spin-polarised): 30 s on 16 vCPUs (AMD EPYC).", "Together these used 2.7 vCPU-hours."]}}